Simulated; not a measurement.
{"formula": "Er2RuIn", "space_group": "P4/mmm", "property": "surface energy and work function", "of": {"face": "(1 0 0)", "terminations": ["2 Er, with RuIn at 1.71 Å beneath it as cut", "RuIn, with 2 Er at 1.71 Å beneath it as cut"]}, "method": {"name": "r²SCAN on a slab", "program": "our DFT code", "known_error": "In our r²SCAN tests, work functions were 0.2 eV too low on average and up to 0.7 (37 faces of 16 crystals), and five elements' mean surface energies within 21% of measurement; compounds' are untested."}, "notes": ["The surface stress is rough: in our test on one face of a metal, it went from 0.8 to 1.9 N/m with the mesh and the thickness.", "The cut breaks 15.4 Er–In (3.27 Å), 15.4 Er–Ru (2.91 Å), 7.7 Er–Er (3.43 Å) and 3.8 In–In (3.43 Å) bonds per nm², for the two new faces together.", "The slab's two sides differ, so its energy and stress are their means, and any pair of numbers is in the order of the terminations.", "The slab is bare and stoichiometric. A learned potential (PET-OMat) chose its cut and starting positions, from which r²SCAN relaxed it, with its middle held. A reconstruction may have been missed, and no other thickness was tried.", "The remaining notes are on the crystal's structure and ground state.", "Er is calculated as trivalent, with its 4f electrons held in the core, so their moment and levels are left out. Its PAW file is pslibrary's, regenerated with an added f projector that was set by agreement with VASP."], "structure": {"cell": {"a": 3.426, "c": 7.59}, "sites": [["Er", "2g", 0, 0, 0.2116], ["Ru", "1c", 0.5, 0.5, 0], ["In", "1d", 0.5, 0.5, 0.5]], "relaxed_in": "r²SCAN", "starting_structure": "a measured one from the Crystallography Open Database", "slab": {"atoms": 20, "thickness_A": 17.1, "surface_cell": {"a": 3.43, "b": 7.59, "gamma": 90.0}}}, "values": {"mean_surface_energy_J_per_m2": 1.69, "work_function_eV": [2.96, 4.05], "mean_tensile_surface_stress_averaged_over_directions_N_per_m": 0.8, "outer_atoms_move_out_from_slab_middle_A": [{"Er": -0.1}, {"Ru": -0.41, "In": 0.03}]}, "ground_state": {"method": "r²SCAN", "program": "our DFT code", "energy_above_hull_meV_per_atom": 0, "magnetic_order_without_4f_moments": "none"}, "notes_on_the_results": {"notes": ["Another cut of this face gives 1.65 J/m²."]}, "run_times": {"this_property": ["The learned potential PET-OMat, first guess at the structure, which DFT may not use (4 atoms): 7 s on 4 vCPUs (AMD EPYC).", "The learned potential PET-OMat, screening and relaxations of candidate slabs, 3 runs (at most 112 atoms): from 33 s (1 face) to 2.2 min (14 faces) on 16 vCPUs, summing to 3.3 min.", "Our DFT code, r²SCAN relaxation in a fixed cell (8 atoms, 121 k-points, cell with vacuum, 4 steps): 46 s on 4 vCPUs (Intel Xeon).", "Our DFT code, r²SCAN relaxation in a fixed cell, 3 runs (cell with vacuum): from 61 s (20 atoms, 55 k-points, 4 steps) to 1.8 min (24 atoms, 44 k-points, 5 steps) on 16 vCPUs (Intel Xeon), summing to 4.0 min.", "Our DFT code, r²SCAN single point, 5 runs: from 25 s (4 atoms, 2,304 k-points) to 65 s (8 atoms, 256 k-points, cell with vacuum) on 4 vCPUs (Intel Xeon), summing to 4.2 min.", "Our DFT code, r²SCAN single point, 3 runs (cell with vacuum): from 1.8 min (20 atoms, 128 k-points) to 2.4 min (24 atoms, 96 k-points) on 16 vCPUs (Intel Xeon), summing to 6.2 min.", "Together these used 3.9 vCPU-hours.", "These runs were for 4 cuts of its faces together."]}}